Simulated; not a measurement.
{"formula": "BaPt2ZnAl", "space_group": "I-4m2", "property": "optical response and colour of a metal", "method": {"name": "r²SCAN", "program": "dft", "known_error": "In our tests on 21 metals, its reflectance near 633 nm missed the measured one by 4 percentage points in the median, but by 19 to 28 in copper, TiN and AuAl₂, and in an earlier test by 38 in VN."}, "notes": ["The spectrum is that of independent particles, without local fields or spin–orbit coupling. The free electrons' damping isn't calculated, but taken as 0.1 eV. The transitions between bands are smeared by 0.1 eV, and their lifetimes, which would smooth peaks and dips, are left out.", "A reflectance is a flat surface's at normal incidence, and the colour is that of its mirror reflection in daylight. They and ε are means over polarisations. The film is free-standing and has that mean ε, and the sunlight is AM1.5G. The sphere is far smaller than the wavelength, and a value for a range is a mean over photon energy. The dip is the lowest clear local minimum from 390 to 750 nm, and its place is only rough.", "The lowest plasmon is taken as the first energy at which ε₁ rises through zero with an ε₂ under 2, or under 5 if that zero is sharp. The strongest peak of energy loss can lie far higher. Over 8 eV ε₁ often grazes zero, so the plasmon can be many eV wide, and another zero could have counted. Its energy hasn't been tested against measurement."], "structure": {"cell": {"a": 4.293, "c": 11.397}, "sites": [["Ba", "2a", 0, 0, 0], ["Pt", "4e", 0, 0, 0.3721], ["Zn", "2c", 0, 0.5, 0.25], ["Al", "2d", 0, 0.5, 0.75]], "relaxed_in": "r²SCAN", "starting_structure": "a calculated one from the Open Quantum Materials Database"}, "values": {"unscreened_plasma_energy_of_free_electrons_eV": 5.09, "least_unscreened_plasma_energy_over_polarisations_eV": 4.63, "polarisation_of_plasmon_and_onset": "across c", "lowest_plasmon_eV": 12.05, "interband_onset_eV": null, "reflectance_percent": {"450 nm": 46, "550 nm": 55, "633 nm": 64, "650 nm": 65}, "permittivity_at_633_nm": {"ε1": -9.1, "ε2": 13}, "dip_in_reflectance": {"wavelength_nm": 440, "reflectance_percent": 46}, "interband_ε2": {"0.5 eV": 42, "0.75 eV": 33, "1 eV": 32, "1.25 eV": 26, "1.5 eV": 23, "2 eV": 12, "3 eV": 10, "5 eV": 4.7}, "plasmonic_quality_−ε1/ε2_at_633_nm": 0.69, "colour_CIELAB": {"L*": 79, "a*": 4, "b*": 9, "C*": 10}, "sunlight_absorbed_by_an_opaque_piece_percent": 37, "daylight_through_a_10_nm_film_percent": 36, "width_of_hyperbolic_range_eV": 0.0, "absorption_of_a_small_sphere_in_water_um2_per_um3": {"400 to 700 nm": 23, "700 to 1350 nm": 5.4}, "mean_interband_ε2_from_800_to_2500_nm": 31}, "ground_state": {"method": "r²SCAN", "program": "dft", "energy_above_hull_meV_per_atom": 46, "magnetic_order": "none"}, "notes_on_the_results": {"notes": ["The free electrons' plasma energy is 5.09 eV (5.3 across c and 4.6 along c). The plasmon is given for light polarised across c, where the crystal conducts best. That polarisation's ε₁ first rises through zero at 2.70 eV, but with an ε₂ of 9.8 that is too damped to count as a plasmon. The lowest zero that is sharp, or has little loss, is the plasmon at 12.05 eV.", "For light polarised across c, the ε₂ of the transitions between bands is already over 1 at 0.3 eV, the lowest energy that is looked at, so no onset is given. A clear window, in which it stays under 1 just above the plasmon, is looked for only where the plasmon lies under 5 eV.", "At 633 nm, by axis, ε is −6.7 + 13i across c and −14 + 13i along c. Depending on the polarisation, it reflects 59% across c and 72% along c, a contrast of 13 points.", "The absorption of a small sphere of it in water has no strong, clear peak between 0.5 and 5 eV, but rises to 100 μm² per μm³ by 5 eV. The sphere's plasmon needs ε₁ near −3.5 and a small ε₂.", "From 5.59 eV to 6.90 eV, ε₁ is negative for one polarisation and positive for another, and that is the widest of several such stretches. But to count as hyperbolic it has to be larger in size than ε₂ in both, and no such range is 0.05 eV wide. Within that stretch it comes nearest at 6.03 eV, where ε is −1.2 + 3.1i across c and 0.96 + 2.5i along c."]}, "run_times": {"this_property": ["r²SCAN single point with independent-particle optics (5 atoms, 576 k-points, 79 bands, k·p interpolation between the k-points): 55 s on 4 vCPUs (AMD EPYC)."]}}